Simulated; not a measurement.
{"formula": "FeO", "space_group": "P2_1/m", "property": "the elastic constants, and the bulk, shear and Young's moduli", "method": {"name": "small strains, starting from the crystal as relaxed in optB88-vdW", "program": "VASP 6.6.1", "run_in": "optB88-vdW", "as_run": ["VASP strained the relaxed crystal, in optB88-vdW."], "in_general": "The cell is strained slightly along each independent direction, its atoms are relaxed, and the elastic constants are read from the stresses, in the ground state's own method and magnetic order. The moduli are Hill's means for a dense polycrystal at 0 K. They say how a perfect crystal gives at first, and nothing of when it yields or breaks. Our DFT code, VASP or ABINIT gives the forces and stresses, and our own scripts fit the constants to them. Outside our DFT code they also relax the atoms, and they correct VASP's stress for its cutoff.", "caveats": ["The ground state's runs didn't search the filling of the open d or f shell, so a state of lower energy, perhaps with a gap, may have been missed.", "Real wüstite lacks some of its Fe. This is ideal FeO, starting from the slightly rhombohedral cell that was measured at 10 K."]}, "notes": ["VASP strained the relaxed crystal, in optB88-vdW."], "structure": {"cell": {"a": 3.026, "b": 2.939, "c": 4.367, "beta": 96.36}, "sites": [["Fe", "2e", 0.1997, 0.25, 0.2164], ["O", "2e", 0.2852, 0.25, 0.7268]], "relaxed_in": "optB88-vdW", "starting_structure": "a measured one from the Crystallography Open Database"}, "values": {"bulk_modulus_in_GPa": null, "shear_modulus_in_GPa": null, "Young's_modulus_in_GPa": null}, "notes_on_the_results": {"notes": ["Stiffness: no result. A strained cell's calculation didn't finish."]}, "run_times": {"this_calculation": ["The learned potential PET-OMat, finite-difference Hessian to precondition DFT's relaxation, 5 runs (8 atoms): 10 to 11 s each on 4 vCPUs (AMD EPYC), summing to 52 s.", "VASP, optB88-vdW relaxation in a fixed cell for the elastic constants, 4 runs (8 atoms, 4,048 k-points, spin-polarised, 3 steps): 1.7 to 2.3 h each on 16 vCPUs, summing to 8.2 h.", "VASP, optB88-vdW relaxation in a fixed cell for the elastic constants, unfinished (8 atoms, 4,048 k-points, spin-polarised): 8.3 h on 16 vCPUs (AMD EPYC).", "Together these used 265 vCPU-hours."]}}